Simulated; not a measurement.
{"material": "amorphous Hf₄₉Si₂₆La₂₅ oxide", "nominal_atomic_percent": {"Hf": 17.04, "La": 8.7, "O": 65.22, "Si": 9.04}, "how_its_cells_were_made": "The learned potential PET-MAD-S 1.6 cooled 6 melts of about 100 atoms (starting temperature 4400 to 4500 K) at 96 to 99 K/ps, with its pressure corrected to DFT's, to 45% of their starting temperature, and then to 300 K in a few ps. VASP, in r²SCAN+rVV10 without spin, then relaxed each glass's atoms and volume at 0 K. Springs kept the hot anions from pairing. So fast a quench leaves more disorder than a real glass has, and the composition may really crystallise or unmix.", "cell": "Number 3 of 6. One cell's values scatter about the glass's.", "atoms_in_the_cell": {"Hf": 17, "La": 8, "O": 64, "Si": 9}, "structure": {"method": "A learned potential's quench, last relaxed in r²SCAN+rVV10 by our DFT code.", "cubic_cell_side_angstrom": 10.964, "positions_angstrom": {"Hf": [[3.35, 6.3, 7.64], [10.73, 10.14, 5.0], [7.16, 8.25, 10.38], [1.39, 8.74, 1.98], [5.36, 1.24, 4.44], [10.34, 9.15, 9.76], [8.02, 1.9, 3.15], [5.92, 4.71, 10.16], [3.06, 2.07, 10.22], [8.91, 9.9, 1.61], [4.6, 3.68, 2.19], [9.26, 6.03, 8.45], [5.67, 1.16, 8.53], [8.2, 2.85, 8.72], [0.64, 4.11, 7.97], [4.88, 3.88, 6.77], [2.51, 0.7, 2.82]], "La": [[3.41, 8.67, 5.11], [8.74, 4.69, 5.34], [10.73, 1.69, 0.83], [7.98, 8.13, 4.98], [1.96, 5.24, 4.14], [1.72, 5.14, 0.32], [2.51, 1.06, 6.5], [5.29, 10.58, 1.25]], "O": [[6.48, 2.93, 7.44], [1.48, 0.87, 9.65], [1.21, 8.72, 10.59], [6.15, 0.38, 6.19], [2.63, 4.13, 2.28], [10.86, 5.81, 6.81], [10.71, 10.38, 0.76], [9.27, 9.71, 3.55], [2.41, 4.53, 7.11], [8.5, 0.91, 1.46], [0.62, 2.1, 7.59], [8.68, 10.24, 6.01], [4.1, 5.84, 5.77], [9.94, 1.99, 9.57], [4.17, 10.67, 7.87], [6.27, 4.84, 5.61], [8.58, 6.1, 1.47], [1.74, 2.05, 4.15], [3.76, 0.01, 4.44], [0.95, 10.33, 3.27], [10.19, 2.0, 3.15], [6.33, 4.61, 1.29], [4.39, 8.08, 7.56], [6.18, 2.85, 3.4], [9.54, 6.52, 3.89], [5.97, 6.68, 10.41], [6.97, 5.95, 3.57], [9.42, 3.95, 7.54], [1.92, 7.35, 6.56], [7.82, 4.8, 9.39], [1.93, 7.65, 3.55], [2.54, 6.7, 9.44], [7.05, 8.94, 1.31], [1.78, 3.51, 9.64], [4.03, 2.31, 8.25], [10.5, 8.24, 5.67], [10.56, 10.6, 8.42], [4.8, 5.08, 8.47], [2.72, 7.34, 0.96], [10.85, 5.22, 9.47], [4.69, 0.81, 10.33], [1.61, 10.04, 5.92], [4.19, 3.72, 0.12], [6.65, 0.25, 3.23], [5.59, 7.6, 4.75], [2.08, 1.67, 1.09], [3.1, 9.94, 1.85], [4.52, 5.26, 3.45], [10.75, 7.83, 8.24], [8.59, 9.81, 10.46], [3.8, 8.99, 10.01], [10.34, 8.0, 1.72], [7.88, 0.96, 7.91], [4.32, 1.59, 2.46], [8.3, 6.58, 6.76], [10.77, 1.1, 5.49], [8.08, 1.79, 5.2], [6.61, 2.53, 9.92], [4.18, 2.56, 5.46], [0.24, 5.53, 2.1], [8.44, 3.88, 2.79], [0.05, 3.79, 5.0], [8.88, 7.47, 9.81], [6.13, 9.54, 9.15]], "Si": [[0.13, 1.1, 8.77], [7.79, 0.58, 6.31], [2.63, 7.97, 10.44], [0.15, 2.28, 4.46], [0.31, 7.39, 6.78], [7.53, 5.14, 2.28], [4.6, 9.29, 8.59], [9.94, 6.52, 2.33], [5.5, 5.94, 4.6]]}}, "density": {"method": "The volume that VASP's r²SCAN+rVV10 gave after the learned potential's quench.", "known_error": "It was 4% from the measured density (root mean square) in 45 oxide glasses and dense films.", "g_per_cm3": 6.83}, "thermal_conductivity": {"method": "Calculated by the harmonic theory of Allen and Feldman, in r²SCAN+rVV10 without spin, by our plane-wave PAW DFT code. That relaxed the cell's atoms again at its volume, to 0.003 eV/Å, and found its force constants by perturbation theory, at 500 eV and Γ. They were interpolated to 4×4×4 wavevectors, with the long-ranged forces of the Born charges. A mode's diffusivity sums its couplings to the others by the heat flux, and we gave that sum's delta function a Gaussian's standard deviation of 1.2 meV, which is four spacings of the lower half of the modes. The modes have Bose–Einstein statistics, and the structure is frozen at every temperature. Anharmonicity, the long free paths of sound waves, any electrons' heat and a film's interfaces are left out.", "known_error": "It usually reads low, and it failed its check on films. For about 55 bulk oxide glasses at room temperature, it gave a median 0.8 of the measured value, and 0.65 to 1.1 for eight in ten. About a quarter of those were measured as diffusivities, which we multiplied by our own heat capacities. For 19 oxide and nitride films the median was 0.8 too, but that range was 0.5 to 1.6, and it predicted the changes between one laboratory's films no better than assuming none. In–Zn and In–Ga–Zn oxides read 0.45 to 0.75, and no oxide of Hf or Zr could be checked. Other temperatures are nearly unchecked, and the cold values can be much lower still, as Si₃N₄'s was at 100 K.", "at_300_k_w_per_m_k": 0.67, "along_x_y_and_z_at_300_k_w_per_m_k": [0.744, 0.63, 0.637], "by_temperature_w_per_m_k": {"100 K": 0.351, "150 K": 0.472, "200 K": 0.561, "250 K": 0.625, "300 K": 0.67, "400 K": 0.729, "500 K": 0.762, "600 K": 0.782}}, "dielectric_response": {"method": "Perturbation theory in r²SCAN+rVV10 by our DFT code, on a shifted 2×2×2 mesh, with the ions' part from the harmonic modes at Γ. One soft mode can dominate that part in a cell.", "known_error": "These weren't themselves checked against measurements. In 356 oxide cells both constants were a median 2% above those of a method in VASP, whose static constant erred by about 25% against measured oxides. That one was 1.6 to 1.8 times too high for five of nine films with much La or Zr, and only 0.4 to 0.6 of the four highest measured constants, those of Nb₂O₅, SrTa₂O₆, LaLuO₃ and a bismuth borate.", "electronic_dielectric_constant": 3.74, "static_dielectric_constant": 16.4, "mean_born_charges_e": {"Hf": 4.78, "La": 4.18, "O": -2.28, "Si": 3.46}}, "run_times": ["r²SCAN+rVV10 relaxation, perturbation theory with a field and Allen–Feldman sums in our DFT code (98 atoms): 689 s on 16 vCPUs (AMD EPYC)."]}